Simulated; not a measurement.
{"formula": "Ba2Cu2Te4O11Br2", "space_group": "P-1", "property": "effective masses", "method": {"name": "r²SCAN without spin–orbit coupling or phonons, as the bare bands' conductivity masses, averaged over each edge's carriers at 300 K", "program": "The DFT code and BoltzTraP2 26.3.1"}, "notes": ["A carrier's mass is the harmonic mean over directions.", "The distance to the next band is the least at one k-point, among the states within 0.1 eV of the edge.", "A density-of-states mass is that of one band with both spins which would hold as many carriers.", "Spin–orbit coupling on its heavy atoms can change the masses markedly.", "The moments are held in their order, which a real crystal may have lost at 300 K. Another order, even of nearly the same energy, can halve or double a heavy mass.", "Values are capped at 50 mₑ. A heavier mass is only rough, and the interpolation's noise can make it far too light.", "Coordinates of k are in the reciprocal axes of the conventional cell.", "The remaining notes are on the crystal's structure and ground state.", "r²SCAN can choose the wrong magnetic order, or give one to a crystal that really has none."], "caution": "Some of these results are doubtful; see the notes after them.", "structure": {"cell": {"a": 9.292, "b": 9.295, "c": 9.557, "alpha": 99.55, "beta": 99.48, "gamma": 108.4}, "sites": [["Ba", "2i", 0.232, 0.482, 0.431], ["Ba", "2i", 0.2652, 0.0176, 0.5699], ["Cu", "2i", 0.0498, 0.2996, 0.6976], ["Cu", "2i", 0.4519, 0.2021, 0.3039], ["Te", "2i", 0.0431, 0.0674, 0.2165], ["Te", "2i", 0.2036, 0.6955, 0.7988], ["Te", "2i", 0.3152, 0.793, 0.2134], ["Te", "2i", 0.4438, 0.4587, 0.8044], ["Br", "2i", 0.1114, 0.3582, 0.0511], ["Br", "2i", 0.3309, 0.0839, 0.9503], ["O", "2i", 0.0076, 0.077, 0.6654], ["O", "2i", 0.0384, 0.7987, 0.6759], ["O", "2i", 0.0722, 0.5065, 0.6662], ["O", "2i", 0.1722, 0.7392, 0.3302], ["O", "2i", 0.2455, 0.1766, 0.3364], ["O", "2i", 0.2587, 0.322, 0.672], ["O", "2i", 0.3255, 0.7605, 0.6652], ["O", "2i", 0.3459, 0.5994, 0.8874], ["O", "2i", 0.4265, 0.9936, 0.3314], ["O", "2i", 0.4491, 0.7078, 0.3124], ["O", "2i", 0.4872, 0.4239, 0.33]], "relaxed_in": "r²SCAN", "starting_structure": "a calculated one from the Materials Project"}, "values": {"electron_mass_mₑ": 5.9, "electron_masses_by_direction_mₑ": {"at 20° from b": 3.2, "at 16° from [110]": 5.2, "normal to the ab plane": "over 50"}, "electron_density_of_states_mass_mₑ": 8.4, "effective_density_of_conduction_states_at_300_K_per_cm3": 6.1e+20, "conduction_bottom_at": "zone-boundary point k = (0, 0, 0.5)", "distance_to_the_next_conduction_band_of_its_spin_eV": 0.0, "distance_to_the_conduction_bottom_of_the_other_spin_eV": 0.01, "hole_mass_mₑ": 1.6, "hole_masses_by_direction_mₑ": {"along [1−10]": 0.76, "along [110]": 2.0, "normal to the ab plane": "over 50"}, "hole_density_of_states_mass_mₑ": 2.6, "effective_density_of_valence_states_at_300_K_per_cm3": 1.1e+20, "valence_top_at": "Γ", "distance_to_the_next_valence_band_of_its_spin_eV": 0.15, "distance_to_the_valence_top_of_the_other_spin_eV": 0.0}, "ground_state": {"method": "r²SCAN", "program": "dft", "energy_above_hull_meV_per_atom": 0, "magnetic_order": "ferrimagnetic"}, "notes_on_the_results": {"notes": ["The conduction band comes within 0.02 eV of its bottom at Γ too.", "Electrons, whose edge lies at the zone-boundary point k = (0, 0, 0.5): 3.20 mₑ at 20° from b, 5.19 at 16° from [110] and 140 normal to the ab plane, with a harmonic mean of 5.85. Their band comes within 0.02 eV of that edge at Γ, where the gap counts as direct. Their density-of-states mass, that of one band with both spins which would hold as many carriers as all their valleys do, is 8.40 mₑ. At the edge's own wavevector, the next band of its spin lies 0.06 eV higher. Among the states within 0.1 eV of the edge, that vertical distance falls to zero. The other spin's edge lies about 0.01 eV higher.", "Holes, whose edge lies at Γ: 0.76 mₑ along [1−10], 1.96 along [110] and 100 normal to the ab plane, with a harmonic mean of 1.63. Their density-of-states mass, that of one band with both spins which would hold as many carriers as all their valleys do, is 2.63 mₑ. At the edge's own wavevector, the next band of its spin lies 0.24 eV lower. Among the states within 0.1 eV of the edge, that vertical distance falls to about 0.15 eV. The other spin's edge lies at about the same level.", "HSE06 puts the valence top at zone-boundary point k = (0, 0, 0.5), so the holes' masses may differ from these.", "The gap of these bands, 1.42 eV, is well under HSE06's, 2.99, but HSE06 can overstate the gaps of such compounds, so either may be the nearer.", "The remaining notes are on the crystal's structure and ground state.", "Its opposed Cu moments are equal, as in an antiferromagnet, and it counts as ferrimagnetic only because no symmetry relates their sites.", "Without a U, the gap in r²SCAN of a compound with moments on an open d shell can be several times too narrow."], "on_the_method": {"known_error": "We have no test on magnets or on bands as narrow as its electrons', whose masses depend strongly on the functional, and whose real carriers often hop as small polarons."}}, "run_times": {"this_property": ["r²SCAN single point with band energies, 9 runs (42 atoms, 4×4×4 k-mesh, spin-polarised): from 66 s (bands at 1 k-point) to 4.2 min (bands at 160 k-points) on 16 vCPUs, summing to 29 min.", "BoltzTraP2, band interpolation and Boltzmann transport (42 atoms, 14 bands, 575 irreducible k-points): 6 s on 4 vCPUs (Intel Xeon).", "Together these used 7.6 vCPU-hours."]}}